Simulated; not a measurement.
{"material": "GaN with B on 8.33% of the cation sites, as a (0001) film at +2% biaxial strain", "wanted": "its permittivity, stiffness and piezoelectric constants", "series": ["GaN with 4 X on cation sites, in a cell of 48 formula units, as a film at +2% strain: the element X changes", "Wurtzites with 4 B on cation sites, in a cell of 48 formula units, as a film at +2% strain: the host changes", "GaN with n B on cation sites, in a cell of 48 formula units, as a film at +2% strain: the number n changes", "GaN with 4 B on cation sites, in a cell of 48 formula units, as a film: the strain changes"], "method": "Plane-wave PAW DFT in our DFT code, at 0 K, in a neutral periodic cell of 48 formula units, Ga44B4N48, with a smooth cutoff centred at 570 eV (510 in HSE06). Structures were searched with the learned potential PET-MAD, and relaxed on the forces of r²SCAN+rVV10. The cations are in one fixed quasi-random arrangement. The film is a bulk cell with no surfaces, whose plane is held at this strain from the same composition's stress-free wurtzite phase (positive is tensile). Its height is free. Values in r²SCAN, PBEsol and LDA are each relaxed again in that functional, on its own lattice. Gaps are between the last filled and the first empty level on four k-points that include Γ, after a search for lower electronic states, and HSE06's are on the r²SCAN+rVV10 structures. Optical permittivities and Born charges are by perturbation theory, on k-points that our DFT code refines. The ions' harmonic response, the stiffness and the Berry phases are by finite differences on a shifted 2×2×2 k-mesh.", "definitions": "Permittivities are relative and at fixed strain, stiffnesses are at fixed field, and piezoelectric constants are the proper ones. All are those of one domain, with no part from moving walls, hopping defects or a change of phase. Axis 3 is c, from a cation to the anion that it bonds along c, and the tensors are averaged about it. d33f = e33/C33 and e31f = e31 − e33·C13/C33 are a clamped film's, kt² = e33²/(e33² + ε₀·ε33·C33), and the sound speed is the longitudinal one at open circuit. Stiffnesses are the slopes of the stress in the strained state, and C13 is that of σ3. The effective polar frequency is that at which one vibration with all the Born charges' strength would give the ions' part of the permittivity. The shifts are means along axis 3, for a field or a strain along it, and linearity is tested only there. Coordinations are Hoppe's effective ones.", "known_errors": ["Mean errors of r²SCAN+rVV10 against measurements at room temperature, with marks that were set beforehand: undoped wurtzites' stiffness, 5% on 15 values (mark 10%); undoped wurtzites' piezoelectric constants, 17% on 6 values (mark 20%); undoped wurtzites' static permittivity, 8% on 5 values (mark 15%); d33 in wurtzite alloys other than AlScN, 57% on 4 values (mark 30%), which misses; their gain in d33, 37% on 6 changes with doping (mark 50%); wurtzites' optical permittivity, 12% on 11 values (mark 10%) and 37% on 5 changes with doping (mark 50%), which misses.", "For GaN alone, the sizes were off by these amounts: static permittivity +0 to +1% (2 values); stiffness −2 to +5% (5 values); optical permittivity +1% (1 value).", "Most alloys' measured values are films' or resonators', and laboratories differ by up to about half, so that error may not all be the method's. Strained films, GaN's piezoelectric constants and hosts other than AlN, GaN and ZnO weren't checked against measurements.", "Against denser k-meshes, in three alloys, the semilocal permittivities, stiffnesses and e33 moved by 0.2% at most, and the shears' e by under 2%.", "In 8 polar cells VASP, along our DFT code's patterns of shifts, differed on average by 12.6% in the ions' part of ε33, 1.2% in e33 and 0.3% in C33.", "In 12 nitride alloys, the standard deviation between two or three quasi-random arrangements was 0 to 8% in e33, 1 to 12% in d33f and 0 to 5% in ε33."], "phases": {"wurtzite": {"static_permittivity_33": {"r²SCAN+rVV10": 11.04, "r²SCAN": 11.13, "PBEsol": 11.63, "LDA": 11.12}, "static_permittivity_11": {"r²SCAN+rVV10": 10.51, "r²SCAN": 10.62, "PBEsol": 11.01, "LDA": 10.54}, "optical_permittivity_33": {"r²SCAN+rVV10": 5.55, "r²SCAN": 5.55, "PBEsol": 6.04, "LDA": 5.83}, "optical_permittivity_11": {"r²SCAN+rVV10": 5.55, "r²SCAN": 5.55, "PBEsol": 6.03, "LDA": 5.82}, "e33_C_per_m2": {"r²SCAN+rVV10": 0.93, "r²SCAN": 0.86, "PBEsol": 0.92, "LDA": 0.97}, "e31_C_per_m2": {"r²SCAN+rVV10": -0.19, "r²SCAN": -0.15, "PBEsol": -0.2, "LDA": -0.24}, "e15_C_per_m2": {"r²SCAN+rVV10": -0.12, "r²SCAN": -0.08, "PBEsol": -0.13, "LDA": -0.16}, "d33f_pm_per_V": {"r²SCAN+rVV10": 2.43, "r²SCAN": 2.28, "PBEsol": 2.53, "LDA": 2.52}, "e31f_C_per_m2": {"r²SCAN+rVV10": -0.42, "r²SCAN": -0.36, "PBEsol": -0.42, "LDA": -0.48}, "thickness_coupling_kt2_percent": {"r²SCAN+rVV10": 2.3, "r²SCAN": 1.9, "PBEsol": 2.2, "LDA": 2.4}, "C33_GPa": {"r²SCAN+rVV10": 381, "r²SCAN": 377, "PBEsol": 361, "LDA": 387}, "C11_GPa": {"r²SCAN+rVV10": 344, "r²SCAN": 340, "PBEsol": 326, "LDA": 347}, "C12_GPa": {"r²SCAN+rVV10": 108, "r²SCAN": 104, "PBEsol": 101, "LDA": 110}, "C13_GPa": {"r²SCAN+rVV10": 95, "r²SCAN": 92, "PBEsol": 89, "LDA": 96}, "C44_GPa": {"r²SCAN+rVV10": 106, "r²SCAN": 106, "PBEsol": 100, "LDA": 105}, "sound_speed_along_c_km_per_s": {"r²SCAN+rVV10": 8.13, "r²SCAN": 8.1, "PBEsol": 7.93, "LDA": 8.11}, "gap_eV": {"r²SCAN+rVV10": 2.36, "r²SCAN": 2.35, "PBEsol": 1.9, "LDA": 2.14, "HSE06": 3.25}, "lattice_constants_A": {"r²SCAN+rVV10": [3.188, 5.044], "r²SCAN": [3.194, 5.055], "PBEsol": [3.192, 5.053], "LDA": [3.163, 5.01]}, "what_explains_them_in_r²SCAN+rVV10": {"c_over_a": 1.582, "mean_u": 0.3812, "least_and_most_buckling_of_a_column_A": [0.54, 0.75], "volume_per_cation_site_A3": 22.19, "density_g_per_cm3": 5.898, "by_element": {"Ga": {"coordination": 4.0, "bond_A": 1.958, "bader_charge_e": 1.66, "born_charge_11_33_e": [2.65, 2.78], "shift_against_N_pm_per_MV_per_cm": 0.24, "shift_against_N_pm_per_percent_of_strain": 0.95}, "B": {"coordination": 3.9, "bond_A": 1.667, "bader_charge_e": 2.18, "born_charge_11_33_e": [2.41, 2.38], "shift_against_N_pm_per_MV_per_cm": 0.23, "shift_against_N_pm_per_percent_of_strain": -0.23}, "N": {"coordination": 3.7, "bond_A": 1.908, "bader_charge_e": -1.7, "born_charge_11_33_e": [-2.63, -2.74]}}, "mean_stress_in_the_plane_GPa": 8.7, "effective_polar_frequency_11_33_per_cm": [533, 526], "ions'_part_of_the_permittivity_33": {"linear": 5.49, "between fields of ±1 MV/cm": 5.49}, "with_the_ions_clamped": {"e33_C_per_m2": -0.79, "C33_GPa": 458}, "ions'_part_of_e33_C_per_m2": {"linear": 1.71, "between strains of ±0.5%": 1.71}}}}, "changes": {"from": "GaN with B on 8.33% of the cation sites, as a (0001) film at 0% biaxial strain", "the wurtzite phase's static permittivity along c": {"r²SCAN+rVV10": 0.12, "r²SCAN": 0.09, "PBEsol": 0.19, "LDA": 0.19, "methods_agree_on_the_sign": "yes"}, "the wurtzite phase's e33, in C/m²": {"r²SCAN+rVV10": 0.33, "r²SCAN": 0.35, "PBEsol": 0.3, "LDA": 0.28, "methods_agree_on_the_sign": "yes"}, "the wurtzite phase's d33 with its plane clamped, in pm/V": {"r²SCAN+rVV10": 1.0, "r²SCAN": 1.03, "PBEsol": 0.98, "LDA": 0.91, "methods_agree_on_the_sign": "yes"}, "the wurtzite phase's thickness coupling kt², in %": {"r²SCAN+rVV10": 1.4, "r²SCAN": 1.2, "PBEsol": 1.3, "LDA": 1.3, "methods_agree_on_the_sign": "yes"}, "the wurtzite phase's C33, in GPa": {"r²SCAN+rVV10": -36, "r²SCAN": -33, "PBEsol": -36, "LDA": -39, "methods_agree_on_the_sign": "yes"}}, "r²SCAN+rVV10_structure_of_the_wurtzite_phase": {"cell_A": [[9.563, 0.0, 0.0], [0.0, 11.042, 0.0], [0.0, 0.0, 10.087]], "fractional_positions": {"Ga": "0.0008 0.9975 0.0008; 0.1685 0.2500 0.0005; 0.9988 0.1669 0.2499; 0.1739 0.4177 0.2561; 0.0065 0.0007 0.5004; 0.1744 0.2472 0.4999; 0.9998 0.1658 0.7515; 0.1745 0.4162 0.7428; 0.0016 0.4994 0.0003; 0.1695 0.7504 0.0001; 0.9959 0.6666 0.2501; 0.1730 0.9179 0.2570; 0.0082 0.5023 0.5012; 0.1759 0.7469 0.5009; 0.9987 0.6674 0.7512; 0.1716 0.9169 0.7431; 0.3344 0.9997 0.9980; 0.4983 0.2556 0.9928; 0.3376 0.1625 0.2549; 0.4974 0.4250 0.2534; 0.4928 0.2547 0.5048; 0.3364 0.1699 0.7440; 0.3353 0.4988 0.9902; 0.5023 0.7483 0.0054; 0.3390 0.6589 0.2554; 0.4995 0.9137 0.2562; 0.4953 0.7469 0.4934; 0.3392 0.6585 0.7434; 0.4973 0.9163 0.7432; 0.6641 0.0003 0.9999; 0.8326 0.2517 0.0013; 0.6644 0.1703 0.2499; 0.8295 0.4254 0.2516; 0.6582 0.0037 0.5007; 0.8333 0.2528 0.5004; 0.6637 0.1740 0.7505; 0.8264 0.4176 0.7498; 0.6609 0.5032 0.9992; 0.8273 0.7470 0.0061; 0.8274 0.9121 0.2516; 0.6542 0.5020 0.4987; 0.8295 0.7487 0.4942; 0.6605 0.6611 0.7484; 0.8300 0.9148 0.7495", "B": "0.3354 0.9990 0.5040; 0.5009 0.4165 0.7441; 0.3409 0.4941 0.5054; 0.6642 0.6668 0.2540", "N": "0.9996 0.9953 0.1947; 0.1700 0.2490 0.1949; 0.0019 0.1696 0.4413; 0.1940 0.4243 0.4524; 0.9992 0.9978 0.6916; 0.1660 0.2485 0.6901; 0.9997 0.1662 0.9440; 0.1670 0.4161 0.9357; 0.0037 0.4987 0.1940; 0.1707 0.7498 0.1952; 0.0033 0.6706 0.4410; 0.1929 0.9251 0.4512; 0.9995 0.4998 0.6924; 0.1698 0.7463 0.6918; 0.9986 0.6683 0.9450; 0.1685 0.9170 0.9364; 0.3370 0.9978 0.1877; 0.4994 0.2575 0.1887; 0.3367 0.1432 0.4498; 0.4747 0.4252 0.4452; 0.3358 0.0030 0.6658; 0.5000 0.2747 0.6971; 0.3342 0.1656 0.9363; 0.4988 0.4191 0.9099; 0.3339 0.4991 0.1809; 0.5206 0.7391 0.2027; 0.3349 0.6389 0.4504; 0.4759 0.9249 0.4494; 0.3545 0.4884 0.6741; 0.5010 0.7493 0.6843; 0.3357 0.6667 0.9375; 0.4990 0.9144 0.9375; 0.6636 0.0013 0.1933; 0.8316 0.2552 0.1932; 0.6619 0.1728 0.4426; 0.8316 0.4220 0.4441; 0.6641 0.0048 0.6919; 0.8340 0.2509 0.6919; 0.6656 0.1680 0.9420; 0.8302 0.4193 0.9430; 0.6627 0.5232 0.1978; 0.8086 0.7376 0.2004; 0.6634 0.6675 0.4163; 0.8313 0.9193 0.4430; 0.6423 0.4888 0.6933; 0.8280 0.7455 0.6872; 0.6647 0.6669 0.9374; 0.8318 0.9145 0.9433"}}, "run_times": ["one phase's search with PET-MAD, and its r²SCAN+rVV10 relaxations in our DFT code (96 atoms): 140 s on 4 vCPUs (AMD EPYC).", "one phase's search with PET-MAD, and its r²SCAN+rVV10 relaxations in our DFT code (96 atoms): 143 s on 8 vCPUs (Intel Xeon).", "one phase's r²SCAN+rVV10 relaxations in our DFT code as a clamped film, with starts and steps from PET-MAD (96 atoms): 142 s on 8 vCPUs (AMD EPYC).", "r²SCAN+rVV10 relaxations and responses to fields and strains, for 1 phase, in our DFT code (96 atoms): 105 s on one H200.", "the phases relaxed again in r²SCAN, in our DFT code, with steps from PET-MAD (96 atoms): 122 s on 8 vCPUs (AMD EPYC).", "r²SCAN relaxations and responses to fields and strains, for 1 phase, in our DFT code (96 atoms): 76 s on one H200.", "the phases relaxed again in PBEsol, in our DFT code, with steps from PET-MAD (96 atoms): 77 s on 8 vCPUs (AMD EPYC).", "PBEsol relaxations and responses to fields and strains, for 1 phase, in our DFT code (96 atoms): 65 s on one H200.", "the phases relaxed again in LDA, in our DFT code, with steps from PET-MAD (96 atoms): 79 s on 8 vCPUs (AMD EPYC).", "LDA relaxations and responses to fields and strains, for 1 phase, in our DFT code (96 atoms): 54 s on one H200.", "HSE06 single points in our DFT code, with a search for lower electronic states (96 atoms): 11 s on one H200."]}